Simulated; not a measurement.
{"formula": "NiS2O6F2", "space_group": "P-3", "property": "lattice thermal conductivity", "of": {"temperature_K": 600}, "method": {"name": "the phonons' Boltzmann equation with three-phonon, four-phonon and isotope scattering but none by spins, and wave-like tunnelling between branches, on forces from r²SCAN+U+rVV10", "program": "The DFT code, phono3py 4.13 and FourPhonon 1.3, with our own scripts for the force constants", "known_error": "Our test against measurement left out runs that failed such a check."}, "notes": ["The crystal is taken as perfectly ordered, and any mixing of its elements on one kind of site, as in a solid solution, would usually lower the conductivity, and greatly if their masses differ widely.", "The forces are those of the ferromagnetic state that was calculated, at 0 K. Heat that the spins carry is left out, and so is their scattering of phonons. That scattering would lower the lattice's part, above all where the spins are disordered. In our test at 300 K, MnF₂, MnO and MnTe, and NiO and Fe₂O₃ with a U, came out at 0.7 to 1.4 times their measured conductivities, but Cr₂O₃ at 3.4 times.", "Wavevectors q are in the reciprocal axes of the conventional cell.", "The remaining notes are on the crystal's structure and ground state.", "In our tests on oxides of divalent Mn or Ni, the gap in r²SCAN with a U was mostly too narrow, by up to 1.8 eV.", "r²SCAN+U+rVV10 can choose the wrong magnetic order, or give one to a crystal that really has none."], "caution": "Some of these results are doubtful; see the notes after them.", "structure": {"cell": {"a": 4.89, "c": 6.679}, "sites": [["Ni", "1a", 0, 0, 0], ["S", "2d", "1/3", "2/3", 0.2304], ["O", "6g", 0.0622, 0.3645, 0.1803], ["F", "2d", "1/3", "2/3", 0.4634]], "relaxed_in": "r²SCAN+U+rVV10 (U = 2.4 eV on Ni)", "starting_structure": "a calculated one from the Alexandria database"}, "values": {"conductivity_W_per_m_K": null}, "ground_state": {"method": "r²SCAN+U+rVV10", "program": "dft", "energy_above_hull_meV_per_atom": 0, "magnetic_order": "ferromagnetic", "kind_of_order_is_decided_in_this_method": false}, "notes_on_the_results": {"notes": ["The conductivity isn't settled, since much of the heat would pass by tunnelling between modes, which this method overestimates in a crystal of weakly bound layers, chains or molecules.", "The solution itself came to 1.43 W/(m K), as a mean over directions. That and the figures below may be far off, and count as no values. The force constants were fitted to the forces in 128 randomly displaced supercells, with Born charges found by perturbation theory with PBEsol+U, on the crystal as relaxed in that, with a U of 6.2 eV on Ni.", "By direction, the solution came to 1.83 W/(m K) in the plane of a and b, and 0.63 along c. The lowest isn't settled, since much of it is tunnelling between modes, which this method overestimates across weakly bound layers or chains.", "The heat capacity is 2.81 MJ/(m³ K). In displacements as large as classical thermal motion's, the cubic forces are 18% of the harmonic ones. The strongest bonds set that figure, which says little of a loosely held atom. Over all the modes, most of which carry little heat, the phonons' widths are on average 7.2% of their frequencies, and would be 3.2% without four-phonon scattering. Four-phonon collisions make 34% of the scattering of those that carry the heat.", "Half of the heat is carried by phonons below 58 cm⁻¹, and nine tenths below 220, in a spectrum that reaches 1346 and whose widest gap runs from 856 to 1085. Half is carried by free paths of over 6.2 nm, in modes that hold 0.99% of the heat capacity. Half is carried by phonons that are faster than 2.6 km/s, and half by those that live longer than 2.2 ps. These medians follow whichever modes still carry the heat, so more scattering can raise them.", "By frequency, in steps of 50 cm⁻¹ from zero, the shares of the heat are 46, 33, 5, 4, 4 and 3%, with 5% above 300. By branch, counted from the lowest at each wavevector, the first 6 carry 17, 34, 30, 1, 1 and 0%, and the other 27 together 17%.", "These are the 8 modes with the largest shares of the heat on this mesh of 847 wavevectors, each with its number of equivalent wavevectors, its frequency, speed and lifetime, and their joint share: branch 3 at q = (1/11, 0, 0), ×6, 35 cm⁻¹, 4.9 km/s, 8.4 ps, 7.5%; branch 2 at q = (1/11, 0, 0), ×6, 24 cm⁻¹, 3.3 km/s, 15 ps, 6.3%; branch 3 at q = (1/11, 0, 1/7), ×6, 38 cm⁻¹, 3.9 km/s, 4.7 ps, 2.4%; branch 1 at q = (1/11, 0, 0), ×6, 18 cm⁻¹, 2.6 km/s, 9.6 ps, 2.4%; branch 2 at q = (0, 1/11, 1/7), ×6, 24 cm⁻¹, 2.6 km/s, 10 ps, 2.3%; branch 1 at q = (1/11, 0, 1/7), ×6, 24 cm⁻¹, 2.5 km/s, 9.6 ps, 1.9%; branch 3 at q = (1/11, 1/11, 0), ×6, 59 cm⁻¹, 4.3 km/s, 3.5 ps, 1.9%; branch 3 at q = (0, 1/11, 1/7), ×6, 44 cm⁻¹, 4.4 km/s, 2.9 ps, 1.9%. The modes nearest Γ also stand for the longer waves that the mesh misses, so their shares, and those of the lowest frequencies, depend on the mesh. The four-phonon rates are sampled at random, so the lifetime and share of a mode that is scattered mostly that way can be far off.", "It would be 54% higher without four-phonon scattering, the same with one isotope of each element, and 1% lower by relaxation times, which treat every collision as resisting the flow. Tunnelling between modes gives 28% of it, or 0.41 W/(m K), which is left out of the shares of the heat above. Our own correction for the longest sound waves, which phono3py's mesh samples poorly, gives 9% of the conductivity. In grains of 100 nm, whose walls scatter every phonon, it is 1.30 W/(m K), or 91% as much. That includes 0.41 W/(m K) of tunnelling, which was calculated again with the walls' scattering added to the modes' widths. Of the heat in those grains, tunnelling aside, half is carried below 62 cm⁻¹ and nine tenths below 230, and the lowest three branches carry 79%. Tunnelling isn't calculated again for the mean values without four-phonon scattering and with one isotope of each element, but is held at 0.41 W/(m K).", "By the fitted force constants, the lowest optical mode at Γ is 114 cm⁻¹, with 61% of its kinetic energy on O, 21% on F and 18% on S; and the lowest mode of the waves that double the cell, at A, is 41 cm⁻¹, moving the atoms mostly perpendicular to c, with 43% of its kinetic energy on O, 25% on S and 24% on Ni. A mode can be low because its atoms are heavy, so these shares needn't show which atom is held most loosely.", "At 600 K its phonons are strongly damped. Heat then also shifts their frequencies, which is left out, and can change the value by a third or more. The widths and the four-phonon share may be too high, and the conductivity too low, since the crystal has stiff bonds, with phonons up to 1346 cm⁻¹, and where such bonds swing, as in a molecular ion, this method can overstate four-phonon scattering.", "A separate calculation of its harmonic spectrum, by frozen waves, found no imaginary mode at its own wavevectors.", "The remaining notes are on the crystal's structure and ground state.", "The magnetic order is undecided, since the lowest states are too close to rank with confidence."]}, "run_times": {"this_property": ["Drawing of randomly displaced supercells: 2 s on 4 vCPUs (AMD EPYC).", "r²SCAN+U+rVV10 single point, 124 runs (spin-polarised): from 8 s (33 atoms, 2×2×2 k-mesh) to 30 s (55 atoms, 12 k-points) on 16 vCPUs, summing to 31 min.", "r²SCAN+U+rVV10 single point, 8 runs (33 atoms, 6 k-points, spin-polarised): 17 to 24 s each on 4 vCPUs (AMD EPYC), summing to 2.7 min.", "PBEsol+U single point (11 atoms, 81 k-points, spin-polarised): 8 s on 4 vCPUs (AMD EPYC).", "PBEsol+U relaxation, 2 runs (11 atoms, spin-polarised): 10 s (75 k-points, 2 steps) and 35 s (81 k-points, 14 steps) on 4 vCPUs (AMD EPYC).", "PBEsol+U relaxation (11 atoms, 288 k-points, spin-polarised, 2 steps): 12 s on 16 vCPUs (AMD EPYC).", "PBEsol+U single point with band energies, 2 runs (11 atoms, 288 k-points, spin-polarised): 12 s (bands at 61 k-points) and 13 s (bands at 97 k-points) on 16 vCPUs.", "PBEsol+U DFPT permittivity and Born charges with their ground state (11 atoms, 75 k-points, spin-polarised): 85 s on 16 vCPUs (AMD EPYC).", "phono3py and FourPhonon, phonon Boltzmann transport with three-phonon scattering and randomly sampled four-phonon processes, after a fit of force constants to given forces (11 atoms, 847 three-phonon q-points): 4.4 min on 16 vCPUs (AMD EPYC).", "Together these used 10 vCPU-hours."]}}